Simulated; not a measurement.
{"formula": "CsAsPo2", "space_group": "R-3m", "property": "refractive index and optical absorption", "method": {"name": "r²SCAN+rVV10 by independent particles, moved to HSE06's gap, without excitons, local fields, phonons or spin–orbit coupling", "program": "dft", "known_error": "In our test on PbTe, whose gap spin–orbit coupling nearly closes, this method falsely made it a solar cell of 28% efficiency."}, "notes": ["If p, d or f levels of Po form a band edge, spin–orbit coupling mixes them, which can shrink the spread between polarisations.", "Coordinates of k are in the reciprocal axes of the conventional cell.", "The remaining notes are on the crystal's structure and ground state.", "Nearly all the compounds of Po from which the hull is built are copies of like elements' compounds, so a missing competing phase is likelier than usual.", "Without spin–orbit coupling, the gap in r²SCAN+rVV10 of a compound of Pb, Bi or Po can be far wider than the real one, as it is in PbTe and Bi₂Te₃.", "With spin–orbit coupling a gap in r²SCAN+rVV10 is usually too narrow, so it needn't be nearer the real one than the gap without."], "caution": "Some of these results are doubtful; see the notes after them.", "values": {"refractive_index_at_long_wavelengths": 4.51, "electronic_permittivity": 20.3, "refractive_index_at_589_nm": 4.69, "refractive_index_at_589_nm_by_polarisation": {"across c": 4.72, "along c": 5.14}, "birefringence_at_long_wavelengths": 1.141, "birefringence_at_589_nm": 0.418, "abbe_number": null, "onset_of_direct_absorption_at_1_per_μm_eV": 0.66, "onset_above_band_gap_eV": 0.24, "onset_of_direct_absorption_at_10_per_μm_eV": 1.16, "direct_absorption_at_589_nm_per_μm": 59, "efficiency_of_an_ideal_solar_cell_0.5_μm_thick_by_direct_absorption_percent": 9.4}, "structure": {"cell": {"a": 4.388, "c": 27.224}, "sites": [["Cs", "3a", 0, 0, 0], ["As", "3b", 0, 0, 0.5], ["Po", "6c", 0, 0, 0.2263]], "relaxed_in": "r²SCAN+rVV10", "starting_structure": "a guess, made by putting other elements into a structure that a learned potential had relaxed, and scaling its cell"}, "ground_state": {"method": "r²SCAN+rVV10", "program": "dft", "energy_above_hull_meV_per_atom": 182, "magnetic_order": "none"}, "notes_on_the_results": {"notes": ["Spin–orbit coupling takes much of HSE06's gap, so this spectrum, which lacks it, may be far from the real one.", "Every transition is moved up by 0.12 eV, which makes the least direct gap 0.62 eV, as in HSE06. The band gap in HSE06 is 0.42 eV, and without phonons nothing is absorbed between the two.", "The transition across r²SCAN+rVV10's least direct gap, at the zone-boundary point k = (0, 0, 1.5), is allowed: its Kane energy 2|p|²/m is 9.05 eV, as a mean over polarisations (14 across c and 0.00 along c). That is summed over the 2 transitions within about 0.03 eV of the lowest.", "Some polarisation reaches 1 per μm at 0.65 eV, and at 1.34 eV all of them do, a spread of 0.69 eV. By axis, it is first reached at 0.65 eV across c and 1.34 eV along c.", "Up to 8 eV, the mean ε₂, smoothed by 0.1 eV, has peaks of 29 at 3.0 eV and 2.7 at 6.9 eV.", "Light of 589 nm lies above the direct gap, so the index there is the real part of a complex one, which we haven't tested and which can change fast with the wavelength. The mean index doesn't rise from 656 nm to 486, where it is 5.26 and 4.16, so it has no Abbe number.", "Sunlight (AM1.5G) offers 66.8 mA/cm² above the band gap of 0.42 eV, of which a film 500 nm thick on a mirror, with no reflection at its front, absorbs 59.6 by direct transitions. With only the radiative loss of a perfect absorber with that gap, a film's efficiency would be 9.4%.", "Spin–orbit coupling, which is left out, leaves little or no band gap, and may move the onsets too. A solar cell's efficiency could be far from this one.", "The onsets share the error of HSE06's gap. In our tests on 27 semiconductors to which it gave under 1 eV, HSE06 missed the measured gap by 0.2 eV on average.", "The remaining notes are on the crystal's structure and ground state.", "Another structure of this formula, one built by analogy with a form of CsAsTe₂, in space group P2_1/c, lies 83 meV per atom below the crystal."]}, "run_times": {"this_property": ["HSE06 single point with band energies, 2 runs (4 atoms, 100 k-points): 30 s (bands at 4 k-points) and 59 s (bands at 3 k-points) on 16 vCPUs (Intel Xeon).", "r²SCAN+rVV10 single point with independent-particle optics, 2 runs (4 atoms, 256 k-points): 28 s (1 k-point for the optics, 7 empty bands) and 8.9 min (27 empty bands, k·p interpolation between the k-points) on 4 vCPUs (Intel Xeon).", "Together these used 61 vCPU-minutes."]}}